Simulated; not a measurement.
{"formula": "MnScO3", "space_group": "P2_1/c", "property": "magnetic ordering temperature, exchange couplings and magnons", "method": {"name": "r²SCAN+U (U = 1.7 eV on Mn) fit to collinear orders' energies, with a classical Monte Carlo", "program": "The DFT code and UppASD 6.0.2", "known_error": "On oxides and fluorides with a U it was mostly too low, and came within a quarter of the measured ordering temperature for 7 of 9 in our first test but only 1 of 11 in a second, where it gave 0.1 to 2 times the measured one, and it was far too high for a ferromagnetic iodide."}, "notes": ["These values belong to the calculated collinear order, which may well not be the real one, and another order would have others.", "The couplings are from the energies of collinear orders, with the relaxed crystal held. 25 runs were made, in cells of up to 40 atoms. The k-meshes have 24 to 48 points.", "The Curie–Weiss temperature is much rougher than an ordering temperature, and can have the wrong sign where couplings compete.", "A coupling's neighbours are the number of such pairs that an atom of its first site has, on average.", "With the same couplings, quantum spins S would have mean-field and Curie–Weiss temperatures (S + 1)/S times as large as these classical ones.", "With a U the couplings and magnons may still be too strong. Classical spins order too low, which can hide that in the temperature.", "An element's sites are numbered as they come in the structure.", "The remaining notes are on the crystal's structure and ground state.", "A real form can lie above another if it is made at high pressure or temperature. DFT can also misrank two forms, as r²SCAN puts rutile above anatase, and hcp Co above bcc.", "In our tests on oxides, the gap in r²SCAN with a U missed measured ones by 0.5 eV on average, and was about as often too wide as too narrow.", "r²SCAN+U can choose the wrong magnetic order, or give one to a crystal that really has none."], "caution": "Some of these results are doubtful; see the notes after them.", "values": {"curie_temperature_K": 33, "mean_field_temperature_K": 54, "curie_weiss_temperature_K": 53, "model_keeps_the_order": true, "magnon_bandwidth_meV": 14, "spin_wave_stiffness_meV_Å2": 15, "exchange_stiffness_pJ_per_m": 0.44, "mean_spins_with_what_they_induce_μB": {"Mn1": 4.0, "Mn2": 4.0}, "chief_couplings": [{"pair": "Mn1–Mn2", "distance_Å": 3.69, "neighbours": 2, "J_meV": 4.99}, {"pair": "Mn1–Mn2", "distance_Å": 3.69, "neighbours": 2, "J_meV": 0.58}, {"pair": "Mn1–Mn2", "distance_Å": 3.89, "neighbours": 2, "J_meV": 1.43}, {"pair": "Mn2–Mn2", "distance_Å": 5.06, "neighbours": 2, "J_meV": -0.54}, {"pair": "Mn1–Mn1", "distance_Å": 5.22, "neighbours": 4, "J_meV": 0.13}, {"pair": "Mn1–Mn1", "distance_Å": 5.37, "neighbours": 2, "J_meV": 0.47}, {"pair": "Mn1–Mn1", "distance_Å": 7.38, "neighbours": 2, "J_meV": -0.36}]}, "measured": ["The measured magnetic order is antiferromagnetic, down to 2 K, by heat capacity and magnetisation (Yu et al., arXiv:1403.4807, 2014).", "The measured Néel temperature is about 51 K, by heat capacity and magnetisation (Yu et al., arXiv:1403.4807, 2014).", "The measured Weiss temperature is about −100 K, from the magnetic susceptibility (Yu et al., arXiv:1403.4807, 2014).", "A real order can be non-collinear, or repeat over a longer distance than any of the few arrangements that are calculated.", "A measured Weiss temperature is the intercept of a fit, and depends on the range that is fitted and on the crystal field as well as on the exchange.", "Measured: Curie-Weiss temperature -100 K (roughly, from the magnetic susceptibility)."], "structure": {"cell": {"a": 5.058, "b": 5.372, "c": 8.958, "beta": 120.02}, "sites": [["Mn", "2a", 0, 0, 0], ["Mn", "2d", 0.5, 0, 0.5], ["Sc", "4e", 0.205, 0.0726, 0.73], ["O", "4e", 0.1299, 0.1879, 0.4485], ["O", "4e", 0.197, 0.6804, 0.4016], ["O", "4e", 0.4239, 0.0758, 0.2732]], "relaxed_in": "r²SCAN+U (U = 1.7 eV on Mn)", "starting_structure": "a calculated one from the Materials Project"}, "ground_state": {"method": "r²SCAN+U", "program": "dft", "energy_above_hull_meV_per_atom": 51, "magnetic_order": "ferromagnetic", "kind_of_order_is_decided_in_this_method": false}, "notes_on_the_results": {"notes": ["They are fitted to E = −Σ J e·e over pairs of unit vectors, so a positive J favours parallel spins. There are 15 couplings, out to 7.4 Å, which take in those of longer bonds. Of the couplings, 8 are too small to tell from none, and taken as none. The fit has no separate term for 2 bonds within that reach. The fit misses the energies by 0.20 meV per spin, where those energies span 14 meV per spin. With only 7 of the couplings it misses by 0.29, so the others may be standing in for something else, and the results are rough.", "All of one atom's couplings add up to: Mn1 +14.7, Mn2 +12.9 meV.", "In the model this order is stable against every small turn, so no spiral, canting or other order lies lower.", "The magnons are from linear spin-wave theory without anisotropy. Their stiffness is the geometric mean of three principal values that run from 12 to 21 meV Å².", "The remaining notes are on the crystal's structure and ground state.", "The crystal lies 51 meV per atom above another structure of this formula, one from the Materials Project in space group P6_3cm.", "The magnetic order is undecided, since the lowest states are too close to rank with confidence.", "The gap depends on the order: in r²SCAN+U and on the same k-points, another state, with opposed spins and no net moment, has a gap that is 0.35 eV wider."]}, "run_times": {"this_property": ["r²SCAN+U single point, 23 runs (spin-polarised): from 9 s (20 atoms, 48 k-points) to 31 s (40 atoms, 24 k-points) on 16 vCPUs (AMD EPYC), summing to 7.8 min.", "r²SCAN+U single point, 2 runs (20 atoms, 48 k-points, spin-polarised): 18 to 21 s each on 4 vCPUs (AMD EPYC).", "UppASD, classical Heisenberg Monte Carlo temperature scan with the model's ground state and spin waves (4 spins and 22 couplings per cell, supercells of some thousands of spins): 21 s on 16 vCPUs (AMD EPYC).", "Together these used 2.2 vCPU-hours."]}}